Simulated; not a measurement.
{"formula": "W2SeS3", "space_group": "Pm", "property": "point defect", "of": {"defect": "Se vacancy"}, "method": {"name": "HSE06 supercell at one k-point, with the atoms held where r²SCAN+rVV10 left them after a search in PBEsol, and corrected for its size", "program": "VASP 6.6.1, with our DFT code for the band gap and the permittivities, our DFT code for the step to the valence-band top, and pydefect 0.10.1 for the correction", "known_error": "Seven anion vacancies' levels were 0.5 eV from measured ones on average. Any check of this hybrid's levels against measurement, here or in the notes, used r²SCAN's step from the supercell's highest filled level to the valence-band top. None was repeated with the hybrid's own step, which is used here. That step is calculated in our DFT code, and is taken to be the same in VASP."}, "notes": ["Charges from +2 to −2 were calculated, in a supercell of 48 atoms whose images lie 9.7 Å apart. There, at one mean-value k-point, away from Γ, VASP relaxed nine defect structures with PBEsol, and then, with r²SCAN+rVV10, the best at each charge that the defect held. A relaxation stops, often at its first step in the second functional, once it is predicted to gain under 4 meV more in the first or 8 meV in the second, and that gain is counted. One that runs out of steps may have up to 50 meV left. The size correction (after Kumagai and Oba) uses a static permittivity of 5.7 to 13.7 by axis.", "The remaining notes are on the crystal's structure and ground state.", "The gap in r²SCAN+rVV10 is typically 20 to 30% too narrow, by our tests.", "With spin–orbit coupling a gap in r²SCAN+rVV10 is usually too narrow, so it needn't be nearer the real one than the gap without."], "caution": "The crystal's structure or ground state is in some doubt; see the notes after the results.", "structure": {"cell": {"a": 5.544, "b": 3.204, "c": 7.343, "beta": 120.31}, "sites": [["W", "1a", 0, 0, 0], ["W", "1b", 0.4943, 0.5, 0.9994], ["Se", "1a", 0.8442, 0, 0.2696], ["S", "1a", 0.5032, 0, 0.758], ["S", "1b", -0.0016, 0.5, 0.7539], ["S", "1b", 0.3274, 0.5, 0.2443]], "relaxed_in": "r²SCAN+rVV10", "starting_structure": "a calculated one from the Open Quantum Materials Database"}, "values": {"host_band_gap_eV": 1.54, "stable_charges": [0, -1], "transition_levels": [{"charges": "0/-1", "above_valence_band_eV": 1.04, "below_conduction_band_eV": 0.5}]}, "ground_state": {"method": "r²SCAN+rVV10", "program": "our DFT code", "energy_above_hull_meV_per_atom": 3, "magnetic_order": "none"}, "notes_on_the_results": {"notes": ["VASP then ran HSE06 on three of the defect's structures and on the perfect cell, with the atoms held. Those are the states that were stable in r²SCAN or might become so, and the hybrid hasn't tested any other charge. The valence-band top is the perfect cell's highest level, moved by HSE06's own step from its k-point to the true top, and the gap of 1.5 eV is HSE06's by our DFT code. These values leave out spin–orbit coupling, which narrows the ground state's gap by 0.13 eV. The step from the perfect cell's highest filled level to the valence-band top is 0.48 eV, by two HSE06 runs in our DFT code on r²SCAN+rVV10's structures: the perfect supercell at its one k-point, and the crystal's own cell on a k-mesh. Having only one k-point shifts that level, usually downwards through the exact exchange, and counting the step from it cancels that error.", "As the Fermi level rises through the gap, the defect's charge goes from 0 to −1. (0/−1) lies 1.04 eV above the valence-band top and 0.50 eV below the conduction-band bottom. No positive state was found to be stable in the gap.", "Counting from the valence-band top, the study from r²SCAN+rVV10's energies, in the same gap, has (0/−1) at 1.04 eV.", "At a charge of 0, its 3 nearest W (at first 2.53 Å away) move by under 0.05 Å on average. At a charge of −1, with one unpaired electron and 52% of the atoms' spin on one W, its 3 nearest W (at first 2.53 Å away) move by under 0.05 Å on average.", "The remaining notes are on the crystal's structure and ground state.", "The crystal's relaxation moved far from the starting structure."]}, "run_times": {"this_property": ["Our DFT code, r²SCAN single point, 2 runs (6 atoms): 7 s (72 k-points) and 13 s (320 k-points) on 4 vCPUs (AMD EPYC).", "Our DFT code, r²SCAN single point with band energies, 3 runs (6 atoms): from 6 s (180 k-points, bands at 4 k-points) to 18 s (72 k-points, bands at 165 k-points) on 4 vCPUs (AMD EPYC), summing to 33 s.", "Our DFT code, HSE06 single point with band energies (6 atoms, 144 k-points, bands at 3 k-points): 67 s on 16 vCPUs (AMD EPYC).", "Our DFT code, r²SCAN DFPT Γ-point phonons, permittivity and Born charges with their ground state (6 atoms, 140 k-points, further k-points of its own for the field's response): 30 s on 16 vCPUs (AMD EPYC).", "pydefect, finite-size charge corrections, 11 runs: 2 to 3 s each on 4 vCPUs, summing to 28 s.", "Our DFT code, HSE06 single point of the perfect supercell for the step to the valence-band top (48 atoms, 1 k-point): 17 s on 16 vCPUs (Intel Xeon).", "Our DFT code, HSE06 single point with band edges for the step to the valence-band top (6 atoms, 192 k-points): 16 s on 16 vCPUs (Intel Xeon).", "Its runs, timed or not, include those on the perfect crystal, and the semilocal search for the defect's structures."]}}